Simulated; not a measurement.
{"formula": "KAs", "space_group": "P2_12_12_1", "property": "large polarons", "method": {"name": "r²SCAN+rVV10, by Fröhlich's model and Feynman's solution of it, from the band masses, the Born charges and the vibrations at Γ, with the response to a field in r²SCAN", "program": "dft", "known_error": "In our tests on six simple semiconductors and halides, the electrons' coupling lay within 20% of the value that follows from measurements in five (listed by Devreese, arXiv:cond-mat/0004497) and was half of it in CuCl (whose measured phonon we took from memory), and holes, edges of d or f bands and compounds of Pb, Bi or Po weren't tested."}, "notes": ["Spin–orbit coupling is left out. Where an edge is made of the levels of As, other than s levels, it can change that carrier's mass severalfold, and the other values change with the mass.", "Masses are in electron masses, at the polar phonons' energy from each band edge, and α is the Fröhlich coupling. The model leaves out short-range forces, which can trap a carrier whatever its α."], "caution": "Some of these results are doubtful; see the notes after them.", "structure": {"cell": {"a": 6.398, "b": 6.62, "c": 11.515}, "sites": [["K", "4a", 0.0962, 0.1072, 0.4172], ["K", "4a", 0.1714, 0.343, 0.7838], ["As", "4a", 0.0914, 0.5633, 0.5315], ["As", "4a", 0.1726, 0.1777, 0.1142]], "relaxed_in": "r²SCAN+rVV10", "starting_structure": "a measured one from the Crystallography Open Database"}, "values": {"electron_frohlich_coupling": 1.35, "electron_polaron_binding_meV": 21, "electron_polaron_mass_m_e": 0.61, "hole_frohlich_coupling": 2.19, "hole_polaron_binding_meV": 34, "hole_polaron_mass_m_e": 1.7, "mean_longitudinal_polar_phonon_meV": 15}, "ground_state": {"method": "r²SCAN+rVV10", "program": "dft", "energy_above_hull_meV_per_atom": 0, "magnetic_order": "none"}, "notes_on_the_results": {"notes": ["ε∞ is 6.52 and ε₀ is 9.99, and 1/ε∞ − 1/ε₀, as a mean over directions, is 0.0566. The longitudinal polar modes that screen most lie between 8 and 21 meV.", "Electrons, at Γ: the conductivity mass is 0.47, and α uses ⟨√m⟩² = 0.54. Summed over the polar modes, α is 1.35, and with a mean phonon of 15 meV the length √(ħ/2mω) is 21.5 Å. The polaron is bound by 20.9 meV, and its mass is 0.61. By direction and band, the masses run from about 0.25 to 1.3 or more, so one mass stands for them only roughly.", "Holes, at Γ: the conductivity mass is 0.95, and α uses ⟨√m⟩² = 1.3. Summed over the polar modes, α is 2.19, and with a mean phonon of 15 meV the length √(ħ/2mω) is 13.8 Å. The polaron is bound by 34.2 meV, and its mass is 1.7. With the band's anisotropy, the coupling is taken to add to the polaron's mass as α = 2.79 would in a round band. By direction and band, the masses run from about 0.38 to 5.2 or more, so one mass stands for them only roughly.", "With so narrow a calculated gap, ε∞ and a light band's mass can be far off, and the polarons' values with them.", "The remaining notes are on the crystal's structure and ground state.", "At its size, the gap in r²SCAN+rVV10 is typically 20 to 40% too narrow, by our tests, and can be under half the real one."]}, "run_times": {"this_property": ["r²SCAN+rVV10 finite-difference Γ-point phonons with their ground state (16 atoms, 48 k-points): 2.5 min on 16 vCPUs (AMD EPYC).", "r²SCAN DFPT permittivity and Born charges with their ground state (16 atoms, 48 k-points, 224-point k-mesh for the density and further k-points of its own for the field's response): 1.9 min on 16 vCPUs (AMD EPYC).", "r²SCAN+rVV10 single point with band energies (16 atoms, 48 k-points, bands at 56 k-points): 19 s on 16 vCPUs (AMD EPYC).", "r²SCAN+rVV10 single point with band energies (16 atoms, 48 k-points, bands at 6 k-points): 34 s on 4 vCPUs (Intel Xeon).", "Together these used 79 vCPU-minutes."]}}